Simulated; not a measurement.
{"formula": "FrAcO2", "space_group": "P6_3/mmc", "property": "refractive index and optical absorption", "method": {"name": "r²SCAN by independent particles, moved to HSE06's gap, without excitons, local fields, phonons or spin–orbit coupling", "program": "dft", "known_error": "In our tests on 54 crystals with direct gaps over 1.2 eV, it missed the refractive index measured below the gap by 3% on average, while Abbe numbers were about a quarter too high, and absorption near the edge was often only half the measured."}, "notes": ["The onsets share the error of HSE06's gap. In our tests on 150 semiconductors to which it gave 1 to 4 eV, HSE06 missed the measured gap by 0.3 eV on average, and was up to about 1 eV too narrow in ionic ones.", "The remaining notes are on the crystal's structure and ground state.", "Nearly all the compounds of Fr from which the hull is built are copies of like elements' compounds, so a missing competing phase is likelier than usual.", "The gap in r²SCAN is typically 20 to 30% too narrow, by our tests.", "With spin–orbit coupling a gap in r²SCAN is usually too narrow, so it needn't be nearer the real one than the gap without."], "caution": "Some of these results are doubtful; see the notes after them.", "values": {"refractive_index_at_long_wavelengths": 1.95, "electronic_permittivity": 3.79, "refractive_index_at_589_nm": 1.99, "refractive_index_at_589_nm_by_polarisation": {"across c": 2.0, "along c": 1.96}, "birefringence_at_long_wavelengths": 0.042, "birefringence_at_589_nm": 0.043, "abbe_number": 31, "onset_of_direct_absorption_at_1_per_μm_eV": 4.25, "onset_above_band_gap_eV": 0.55, "onset_of_direct_absorption_at_10_per_μm_eV": 4.84, "direct_absorption_at_589_nm_per_μm": 0, "efficiency_of_an_ideal_solar_cell_0.5_μm_thick_by_direct_absorption_percent": 0.0}, "structure": {"cell": {"a": 3.924, "c": 14.115}, "sites": [["Fr", "2c", "1/3", "2/3", 0.25], ["Ac", "2a", 0, 0, 0], ["O", "4f", "1/3", "2/3", 0.5854]], "relaxed_in": "r²SCAN", "starting_structure": "a guess, made by putting other elements into another crystal's structure, with its cell estimated from like compounds, by learned potentials and a fit to DFT's volumes"}, "ground_state": {"method": "r²SCAN", "program": "dft", "energy_above_hull_meV_per_atom": 0, "magnetic_order": "none"}, "notes_on_the_results": {"notes": ["Every transition is moved up by 0.81 eV, which makes the least direct gap 4.06 eV, as in HSE06. The band gap in HSE06 is 3.70 eV, and without phonons nothing is absorbed between the two.", "The transition across r²SCAN's least direct gap, at M, is weak: its Kane energy 2|p|²/m is 0.02 eV, as a mean over polarisations (0.02 across c and 0.03 along c). That is summed over the 2 transitions within about 0.03 eV of the lowest. The first transition at that point whose mean Kane energy is 1 eV or more lies 1.21 eV higher.", "The polarisations' onsets lie close together: their spread, from where one reaches 1 per μm to where all do, is 0.03 eV.", "Up to 11 eV, the mean ε₂, smoothed by 0.1 eV, has peaks of 3.9 at 6.3 eV, 3.7 at 7.7 eV and 3.6 at 8.7 eV.", "Spin–orbit coupling, which is left out, narrows the least direct gap by 0.23 eV, and may move the onsets by as much."]}, "run_times": {"this_property": ["HSE06 single point with band energies (8 atoms, 50 k-points, bands at 5 k-points): 11 s on 16 vCPUs (AMD EPYC).", "r²SCAN single point with independent-particle optics, 2 runs (8 atoms, 98 k-points): 16 s (1 k-point for the optics, 41 empty bands) and 5.4 min (60 empty bands, k·p interpolation between the k-points) on 4 vCPUs (Intel Xeon).", "Together these used 26 vCPU-minutes."]}}